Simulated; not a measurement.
{"formula": "RbFeIrAs2", "space_group": "I-4m2", "property": "Mössbauer parameters", "of": {"nucleus": "57Fe"}, "method": {"name": "r²SCAN", "program": "dft", "known_error": ""}, "notes": ["The parameters are for atoms at rest. Velocities are for the γ ray of 14.41 keV. The splitting has the sign of eQVzz, for the excited level's tabulated quadrupole moment Q of +160 mb (Stone, IAEA, INDC(NDS)-0833, 2021).", "The isomer shift is against α-iron, at room temperature, from the density at the nucleus by a straight line that is fitted to the measured shifts of 37 sites. A negative field opposes the moment. The field's orbital and dipolar parts are left out. It isn't given as a value for a metal that is under two thirds Fe or has a platinum metal, since in our tests it was 8 to 20 T too small in FeNi, FePt and FeRh, so a small one can even have the wrong sign.", "Spin–orbit coupling is left out, which can move the gradients at and beside Ir. In our tests it moved some heavy elements' by next to nothing, and Bi's in Bi₂Se₃ by over half.", "The gradients are those of the magnetic state, whose order, uneven filling of the orbitals or slight distortion can give a site a gradient or an asymmetry that the structure's symmetry forbids.", "The remaining notes are on the crystal's structure and ground state.", "r²SCAN puts the magnetic metals Cr, Fe and Co too low in energy beside many of their compounds, so one that has been made can seem unstable, most of all where that element is among its competing phases.", "r²SCAN can give a metal moments that are too large, or that the real one lacks, and can choose the wrong order."], "values": {"sites": {"Fe": {"isomer_shift_mm_per_s": 0.48, "quadrupole_splitting_mm_per_s": 0.14, "Vzz_1e21_V_per_m2": 0.82, "asymmetry": 0.05, "Vzz_axis": "along c", "contact_hyperfine_field_T": null, "spin_moment_in_atomic_sphere_μB": 2.64}}}, "structure": {"cell": {"a": 3.983, "c": 14.154}, "sites": [["Rb", "2a", 0, 0, 0], ["Fe", "2c", 0, 0.5, 0.25], ["Ir", "2d", 0, 0.5, 0.75], ["As", "4e", 0, 0, 0.3473]], "relaxed_in": "r²SCAN", "starting_structure": "a calculated one from the Open Quantum Materials Database"}, "ground_state": {"method": "r²SCAN", "program": "dft", "energy_above_hull_meV_per_atom": 41, "magnetic_order": "antiferromagnetic"}, "notes_on_the_results": {"notes": ["At Fe the calculation gives a contact hyperfine field of −16.8 T.", "By Löwdin's projections, Fe's d orbitals hold 6.76 electrons, and dxy + dx²−y² − (dxz + dyz)/2 − dz² is −0.17, with z along the axis of Vzz. These counts move charge from anions to cations, so they compare only between sites with like neighbours, and to about 0.03 electron. A positive imbalance makes Vzz more positive, but uneven p orbitals, which aren't counted, often outweigh it."]}, "run_times": {"this_property": ["r²SCAN single point with electric field gradients, 2 runs (10 atoms, spin-polarised): 59 s (864 k-points) and 81 s (1,728 k-points) on 16 vCPUs (AMD EPYC).", "r²SCAN single point (10 atoms, 420 k-points, spin-polarised): 38 s on 16 vCPUs (AMD EPYC).", "Together these used 47 vCPU-minutes."]}}